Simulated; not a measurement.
{"formula": "NbNi2Se3", "space_group": "P2_1/m", "property": "orbital make-up of the electronic states", "method": {"name": "r²SCAN+rVV10, with Löwdin's projections of the states", "program": "our DFT code", "known_error": "In our tests on 61 crystals, our DFT code and VASP agreed within 0.05 eV on a centre and 1 point on a share nine times in ten, but another choice of orbitals often changes a share by 10 to 60% of itself, and typically moves a centre by 0.1 eV, or by 0.3 for an early metal's d and 0.7 for a metal's p."}, "notes": ["Our DFT code projects the states on free atoms' orbitals, made orthogonal by Löwdin's method, and our own script averages over energy, so counts and shares are approximate.", "A shell's centre is the mean energy of the middle 80% of its filled states, over all its element's atoms, and its marks are the means around their 10% and 90% points. Its count includes its share of the bonds, so a formally empty shell has one too.", "Energies are from the Fermi level, and states are counted down to −12 eV, or −17 for Nb 4d and Se 4p. A shell may have gaps between its marks, so its centre is a mean and needn't be a level. Weight in a distant band can pull a mark far out, and the centre too.", "Densities of states are of both spins, and are converged to about 5%, except beside narrow peaks and in dips. Those at the Fermi level are averaged over about 0.1 eV, so beside a steep edge they take in its tail.", "The rest of the states lies in shells that aren't named, such as most elements' outer s, or in no orbital, as between the atoms. Most metals' empty p shells aren't projected on, so their neighbours' counts and shares take in part of that weight.", "These states are calculated without spin–orbit coupling, which would split Se 4p."], "structure": {"cell": {"a": 6.912, "b": 3.564, "c": 9.654, "beta": 104.46}, "sites": [["Ni", "2e", 0.0584, 0.25, 0.4311], ["Ni", "2e", 0.5916, 0.25, 0.0886], ["Nb", "2e", 0.2205, 0.25, 0.7045], ["Se", "2e", 0.5795, 0.25, 0.8396], ["Se", "2e", 0.7192, 0.25, 0.4942], ["Se", "2e", 0.9499, 0.25, 0.1723]], "relaxed_in": "r²SCAN+rVV10", "starting_structure": "a calculated one, made by putting other elements into a structure from the Materials Project or the Crystallography Open Database and relaxing it with the learned potential PET-OMat"}, "values": {"filled_shells": {"Ni 3d": {"electrons_per_atom": 8.8, "centre_eV": -1.91, "lower_mark_eV": -4.0, "upper_mark_eV": -0.5}, "Nb 4d": {"electrons_per_atom": 4.2, "centre_eV": -3.16, "lower_mark_eV": null, "upper_mark_eV": -0.6}, "Se 4p": {"electrons_per_atom": 4.4, "centre_eV": -3.85, "lower_mark_eV": -5.8, "upper_mark_eV": -1.1}}, "states_at_the_fermi_level_per_eV_per_atom": 0.59, "mean_states_per_eV_per_atom_in_ranges_from_the_fermi_level": {"−1.5 to 0 eV": 1.13, "−0.3 to 0 eV": 0.87, "0 to 0.3 eV": 0.37, "0 to 1.5 eV": 0.34}, "shares_at_the_fermi_level_percent": {"Ni 3d": 52, "Se 4p": 31, "Nb 4d": 13, "the rest": 3}, "states_at_the_fermi_level_per_eV_per_atom_of_its_element": {"Ni 3d": 0.92, "Nb 4d": 0.47, "Se 4p": 0.37}}, "ground_state": {"method": "r²SCAN+rVV10", "program": "our DFT code", "energy_above_hull_meV_per_atom": 19, "magnetic_order": "none"}, "notes_on_the_results": {"notes": ["Part of Nb 4d lies far down, among the s bands, which pull its lower mark down to −8.0 eV, so that isn't given as a value.", "Within 1.5 eV of the Fermi level the density of states, per eV and atom and averaged over about 0.1 eV, is highest (1.65) at −1.20 eV. It stays above half of that from −2.28 to −0.12 eV, which reaches beyond those 1.5 eV. Within 1.5 eV of the Fermi level it is lowest (0.13) at +0.45 eV."]}, "run_times": {"this_property": ["Our DFT code, r²SCAN+rVV10 single point with density of states (12 atoms, 240 k-points, 1,260-point k-mesh for the density of states): 60 s on 16 vCPUs (AMD EPYC)."]}}